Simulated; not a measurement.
{"formula": "C5H4ClN2O2Rh", "space_group": "P2_1/c", "property": "Bader charges", "method": {"name": "r²SCAN+rVV10, with Bader's analysis of the density", "program": "our DFT code", "known_error": "In our tests on over 100 crystals, our DFT code's and VASP's mean charges of an element differed by 0.01 e in the median, and by about 0.3 e at most, in perchlorates, where our DFT code's match a calculation with all the electrons."}, "notes": ["Sites are numbered by element in the order of the structure's list, and are given only where an element's atoms differ by 0.05 e or more.", "A Bader charge is not an oxidation state: in a salt it's usually smaller, and in an alloy it also counts how the atoms share the space.", "Our own script averages the atoms' charges, and gives any maximum of the density on a bond between two like atoms of a non-metal or metalloid to those atoms."], "caution": "The crystal's structure or ground state is in some doubt; see the notes after the results.", "values": {"mean_charges_e": {"Rh": 0.68, "C": 0.62, "O": -1.19, "N": -0.82, "H": 0.22, "Cl": -0.63}, "charges_of_unlike_sites_e": {"C1": 1.09, "C2": 1.09, "C3": 0.47, "C4": 0.45, "C5": -0.01, "N1": -0.78, "N2": -0.85, "H1": 0.51, "H2": 0.1, "H3": 0.12, "H4": 0.15}, "mean_basin_volumes_Å3": {"Rh": 17.4, "C": 10.8, "O": 19.5, "N": 11.5, "H": 5.5, "Cl": 31.1}}, "structure": {"cell": {"a": 10.334, "b": 6.54, "c": 13.775, "beta": 124.98}, "sites": [["Rh", "4e", 0.0059, 0.109, 0.2394], ["C", "4e", 0.0889, 0.6024, 0.421], ["C", "4e", 0.2023, 0.1142, 0.2676], ["C", "4e", 0.3615, 0.6519, 0.3842], ["C", "4e", 0.3838, 0.594, 0.2368], ["C", "4e", 0.4716, 0.6404, 0.3564], ["O", "4e", 0.1497, 0.595, 0.5213], ["O", "4e", 0.3267, 0.1218, 0.2888], ["N", "4e", 0.2158, 0.6153, 0.2878], ["N", "4e", 0.2328, 0.58, 0.1996], ["H", "4e", 0.135, 0.5552, 0.1164], ["H", "4e", 0.3791, 0.6867, 0.4676], ["H", "4e", 0.4028, 0.166, 0.0854], ["H", "4e", 0.4167, 0.5697, 0.1764], ["Cl", "4e", 0.132, 0.1032, 0.4484]], "relaxed_in": "r²SCAN+rVV10", "starting_structure": "a measured one from the Crystallography Open Database"}, "ground_state": {"method": "r²SCAN+rVV10", "program": "our DFT code", "energy_above_hull_meV_per_atom": 238, "magnetic_order": "none"}, "notes_on_the_results": {"notes": ["The basins leave out 2% of the cell, where the density is under 0.001 electrons per bohr³.", "The remaining notes are on the crystal's structure and ground state.", "In our tests on crystals of molecules, so narrow a gap in r²SCAN+rVV10 was typically 25 to 40% narrower than HSE06's."]}, "run_times": {"this_property": ["Our DFT code, r²SCAN+rVV10 single point with Bader charges (60 atoms, 54 k-points): 64 s on 16 vCPUs (Intel Xeon)."]}}